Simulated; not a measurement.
{"material": "Pm-3n V₃Si(100) on Pm-3m Ni₃Si(100)", "family": "joints between two conductors", "design": {"substrate": "Ni3Si", "film": "V3Si", "fit": 1}, "method": "One abrupt interface between two stoichiometric slabs in vacuum, at 0 K, with the film strained to the substrate. Indices are on the axes of each space group's standard setting. Each crystal was relaxed beforehand in r²SCAN+rVV10 in VASP. The learned potential PET-MAD ranked its faces and endings, and with D3 chose the arrangement, and but for magnetic metals and some other magnets set the film's thinning and inner displacements and each slab's far face, which DFT holds as they are. r²SCAN+rVV10 in our DFT code (PAW, 480 eV, dipole correction) relaxed up to 6 Å on each side of the interface, and the same atoms of each slab alone, for up to three pairs of endings. The values are those of the pair with the highest work of separation less the cost of its two cuts, which is the potential's less what the bare slabs gain in DFT.", "check_against_measurements": {"summary": "The works were compared with published values for 30 pairs. The 6 pairs of solid elements, whose values rest on estimated surface energies, were 0.27 J/m² off (root mean square), but the 24 of a metal on a carbide, nitride or boride, mostly measured as liquid drops and then raised by 28% (the median by which the solid metals' calculated surface energies exceed their liquids' measured surface tensions), were 1.3 J/m² too high on average, and their differences hardly beat predicting none (1.15 against 1.26 J/m²). The work functions of 41 faces, nearly all of elements, were 0.31 eV off, and 0.11 eV too low on average. Works between other compounds, and the distance, are unchecked. About a fifth of the library was added after this comparison: most of its magnets, ordered alloys and semimetals, every crystal of over 24 atoms, and those with Pr, Nd or a noble gas.", "properties": {"work of separation": {"bar": "missed, with an error in a change of 1.18 J/m², against a bar of 0.45 and 1.44 for predicting no change", "least_change_taken_as_resolved": "1.45 J/m²"}, "contact potential": {"bar": "missed, with an error in a change of 0.41 eV, against a bar of 0.30 and 0.82 for predicting no change", "least_change_taken_as_resolved": "0.45 eV"}}}, "warnings": ["V₃Si is taken to have no magnetic order, and so has no spin here, whether or not r²SCAN would give it a moment.", "Nothing tests how far the two crystals would react in time, or whether this interface could be grown. Other faces, endings or oxygen contents can give very different values."], "substrate": {"formula": "Ni3Si", "space_group": "Pm-3m", "lattice_lengths_A": [3.458, 3.458, 3.458], "face": "(100)", "cells_in_the_ending": 1, "outer_planes_before_relaxing": "Ni₂, NiSi at 1.7 Å", "on_the_relaxed_bare_face": "each element's outermost atom lies at a depth of 0.0 Å for Ni and 1.6 Å for Si", "bare_work_function_eV": 5.04}, "film": {"formula": "V3Si", "space_group": "Pm-3n", "lattice_lengths_A": [4.673, 4.673, 4.673], "face": "(100)", "cells_in_the_ending": 1, "outer_planes_before_relaxing": "V₂Si, V at 1.2 Å, V₂Si at 2.3 Å", "on_the_relaxed_bare_face": "each element's outermost atom lies at a depth of 0.0 Å for Si and 0.1 Å for V", "note": "The lattice lengths are the unstrained crystal's, and the bare levels the strained film's.", "bare_work_function_eV": 4.46}, "fit": "1 cell of V₃Si(100) on 2 of Ni₃Si(100), with [001] along [011], in 23.9 Å² and 52 atoms; the film is strained by +4.6% and +4.6% in the plane and −3.4% along its normal", "values": {"work_of_separation_J_per_m2": 5.62, "shortest_distance_across_A": 2.26, "contact_potential_eV": -0.58}, "standard_errors": {}, "definitions": {"work_of_separation_J_per_m2": "The energy to part the interface into two relaxed slabs, with the film still strained.", "shortest_distance_across_A": "The shortest distance between an atom of the substrate and one of the film.", "contact_potential_eV": "The film's work function less the substrate's, on the bare faces that join."}, "search": ["the learned potential PET-MAD, with D3's dispersion, relaxed 32 placings of 4 pairs of endings, and has a work of separation of 5.90 J/m² for this one", "Ni₃Si ends, before relaxing and in one cell of its face, in Ni₂, NiSi at 1.7 Å", "V₃Si ends, before relaxing and in one cell of its face, in V₂Si, V at 1.2 Å, V₂Si at 2.3 Å"], "other_endings": ["in the same DFT with V₃Si ending in V, V₂Si at 1.2 Å, V at 2.3 Å, which ranks 0.45 J/m² behind: contact potential −1.16 eV and work of separation 5.22 J/m², with a bare work function of 3.88 eV for V₃Si and V–Ni nearest across (its joined cell's furthest atom, of V, moved 0.52 Å)", "in the same DFT with Ni₃Si ending in NiSi, Ni₂ at 1.7 Å, which ranks 0.96 J/m² behind: contact potential −0.04 eV and work of separation 4.63 J/m², with a bare work function of 4.50 eV for Ni₃Si and Si–Ni nearest across (its joined cell's furthest atom, of V, moved 0.18 Å)"], "bonding": "shortest distance across 2.26 Å (Si–Ni, the film's atom first); contacts within 1.17 times their covalent radii and 0.7 Å of both atoms' shortest: Si–Ni 8.4 per nm² at 2.26 Å, V–Ni 41.8 per nm² at 2.40–2.90 Å", "structure": {"cell_A": [[3.458, 3.458, 0.0], [-3.458, 3.458, 0.0], [0.0, 0.0, 38.4]], "symbols": "Ni Si Ni Ni Ni Si Ni Ni Ni Si Ni Ni Ni Si Ni Ni Ni Si Ni Ni Ni Si Ni Ni Ni Si Ni Ni Ni Si Ni Ni V V V Si V V V Si V V V Si V V V Si V V V Si", "substrate_atoms": 32, "positions_from_the_learned_potential_A": [[-1.73, 5.19, 7.32], [0.0, 0.0, 7.46], [-0.0, 1.73, 9.07], [-1.73, 3.46, 9.07], [1.73, 1.73, 10.8], [-3.46, 3.46, 10.82], [0.0, 1.73, 12.52], [-1.73, 3.46, 12.52], [1.73, 1.73, 14.25], [0.0, 0.0, 14.25], [-0.0, 1.73, 15.94], [-1.73, 3.45, 15.94], [-1.78, 5.14, 17.66], [-3.45, 3.46, 17.67], [0.03, 1.7, 19.5], [-1.76, 3.48, 19.5], [-1.73, 1.73, 7.32], [0.0, 3.46, 7.46], [-0.0, 5.19, 9.07], [1.73, 3.46, 9.07], [1.73, 5.19, 10.8], [0.0, 3.46, 10.82], [0.0, 5.19, 12.52], [1.73, 3.46, 12.52], [1.73, 5.19, 14.25], [0.0, 3.46, 14.25], [0.0, 5.18, 16.0], [1.73, 3.46, 15.99], [-1.67, 1.78, 17.69], [-0.02, 3.44, 17.74], [0.01, 5.19, 19.31], [1.73, 3.46, 19.31], [-2.7, 4.22, 31.08], [1.62, 5.07, 30.01], [-0.1, 3.35, 30.01], [-0.97, 5.94, 30.12], [-2.7, 4.21, 29.09], [-0.07, 5.04, 27.86], [1.59, 3.39, 27.86], [-0.97, 2.49, 27.81], [-2.7, 4.21, 26.72], [1.6, 5.05, 25.61], [-0.08, 3.38, 25.61], [-0.97, 5.94, 25.62], [-2.69, 4.22, 24.45], [-0.07, 5.05, 23.37], [1.6, 3.38, 23.37], [-0.96, 2.49, 23.39], [-2.72, 4.19, 22.08], [1.64, 5.09, 21.21], [-0.07, 3.39, 21.23], [2.43, 2.43, 21.19]], "relaxed_positions_A": [[-1.73, 5.19, 7.32], [0.0, 0.0, 7.46], [-0.0, 1.73, 9.07], [-1.73, 3.46, 9.07], [1.73, 1.73, 10.8], [-3.46, 3.46, 10.82], [0.0, 1.73, 12.52], [-1.73, 3.46, 12.52], [1.73, 1.73, 14.25], [0.0, 0.0, 14.25], [-0.0, 1.73, 15.94], [-1.73, 3.45, 15.94], [-1.79, 5.13, 17.66], [-3.46, 3.46, 17.68], [0.03, 1.7, 19.55], [-1.76, 3.49, 19.55], [-1.73, 1.73, 7.32], [0.0, 3.46, 7.46], [-0.0, 5.19, 9.07], [1.73, 3.46, 9.07], [1.73, 5.19, 10.8], [0.0, 3.46, 10.82], [0.0, 5.19, 12.52], [1.73, 3.46, 12.52], [1.73, 5.19, 14.25], [0.0, 3.46, 14.25], [0.0, 5.18, 16.01], [1.72, 3.46, 16.01], [-1.66, 1.79, 17.7], [-0.02, 3.44, 17.77], [0.0, 5.19, 19.33], [1.74, 3.46, 19.33], [-2.7, 4.22, 31.12], [1.62, 5.07, 30.05], [-0.1, 3.35, 30.06], [-0.97, 5.94, 30.17], [-2.7, 4.21, 29.14], [-0.07, 5.04, 27.91], [1.59, 3.39, 27.91], [-0.97, 2.49, 27.85], [-2.7, 4.21, 26.77], [1.61, 5.06, 25.65], [-0.08, 3.37, 25.66], [-0.97, 5.95, 25.65], [-2.69, 4.22, 24.51], [-0.08, 5.06, 23.38], [1.61, 3.38, 23.38], [-0.96, 2.49, 23.43], [-2.71, 4.2, 22.19], [1.64, 5.1, 21.24], [-0.07, 3.39, 21.25], [2.45, 2.44, 21.22]], "largest_force_eV_per_A": 0.026}, "run_times": ["structure search with the learned potential PET-MAD and D3 (52 atoms): 133 s on 16 vCPUs (AMD EPYC).", "r²SCAN+rVV10 relaxation of a slab in our DFT code, 7 runs (20 to 52 atoms): 33 to 368 s each on 16 vCPUs (AMD EPYC, Intel Xeon).", "r²SCAN+rVV10 single point of a slab in our DFT code, 7 runs (20 to 52 atoms): 28 to 173 s each on 16 vCPUs (AMD EPYC)."]}